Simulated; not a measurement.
{"title": "Dissociative adsorption, on bare wurtzite ZnO(10-10): H₂O dissociates at a bond to H", "sort": "dissociative adsorption", "process": "Steps of this sort occur in chemical vapour and atomic layer deposition. These molecules and this surface are one of many combinations that were calculated for comparison, and need not be a working process.", "equation": "H₂O → OH* + H*", "notation": "A star marks what is bound to the surface.", "surface": "bare wurtzite ZnO(10-10)", "molecules": ["H₂O, water"], "series": [{"series": "on several surfaces: H₂O dissociates at a bond to H", "what_changes": "the surface", "here": "bare wurtzite ZnO(10-10)"}, {"series": "on bare wurtzite ZnO(10-10): HY dissociates at a bond to H", "what_changes": "the molecule HY", "here": "H₂O"}], "method": {"slab": "The slab was cut from the bulk crystal, with 4 bilayers, of which the lowest 2 are held. Its back is bare and relaxed. The cell has r²SCAN+rVV10's own lattice constants. For this record DFT relaxed all but the 64 held atoms of the slab's 128 (Zn₆₄O₆₄), in a periodic cell of 12.90 by 10.39 Å at 90° (1.34 nm²) that is 25 Å high. Any DFT that went into making the slab beforehand, as for its lattice constants, was done in our DFT code, another plane-wave PAW code.", "dft": "Plane-wave PAW DFT in VASP 6.6.1, with a cutoff of 500 eV, the Γ point alone, Gaussian smearing of 0.01 eV and a dipole correction. Each gas is one molecule in a box, at the same cutoff. The PAW datasets are VASP's H_GW, O_GW_new and Zn_GW, whose projectors are applied in real space on slabs. Structures were converged on r²SCAN+rVV10's own forces, to 0.03 eV/Å unless a doubt says otherwise, by our optimiser, in which a learned potential only chooses the next point. Each energy is then a single point from a fresh start, with its total moment held at a whole number. Where a closed shell on a slab had orbitals that polarise easily, or a narrow gap, a start with opposed moments was tried too, and a triplet if that won, if the gap was narrow or, in r²SCAN+rVV10, if one atom had filled and empty levels close together. A molecule with a small gap was tried at other total moments. Other methods began from r²SCAN+rVV10's moments, and on a slab kept an open shell's total. The lowest state is given, and that search can miss a lower one. The values in HSE06-D3(BJ), rev-vdW-DF2 and RPBE are such single points on r²SCAN+rVV10's structures, and not those methods' own minima or saddles. RPBE has no dispersion term, so can put a state that dispersion binds, as it does a large adsorbed molecule, far too high. Short launches in RPBE start each run, seed its spins, and print the charges of r²SCAN+rVV10's orbitals, which they then hold still. Their energies and forces, of which VASP can warn, aren't used.", "search": "Paths were searched with the potential PET-MAD (PET-MAD-S 1.6, learned from r²SCAN without spin), with D3(BJ) added. From 4 choices of reacting atoms it relaxed 193 poses with the bonds half made, tried to climb from 7 of them to saddles, and drove the bonds from 20 other starts, and found 24 paths, repeats included. The choices were of these sorts: with the molecule's H brought to an O atom bonded to three Zn, and its O to a Zn atom bonded to three O, across the bond between those; with the molecule's H brought to an O atom bonded to three Zn, and its O to a Zn atom bonded to three O; with the molecule's H brought to an O atom bonded to four Zn, and its O to a Zn atom bonded to three O, across the bond between those. A second learned potential made 126 further searches for saddles and relaxed 200 poses of the adsorbed gas. 4 of the lowest paths were then tried in DFT. The record gives one that runs downhill from the gas if there is one, and otherwise the lowest, preferring those without side reactions. Each saddle has a negative curvature in DFT, and was followed down on both sides. A lower path, or another reaction altogether, may exist. Any barrier between the gas and the path's start wasn't searched for in DFT.", "zero_point_terms": "They are harmonic, from the vibrations of 9 atoms at and around the reacting bonds, with all the others held. Each is for r²SCAN+rVV10's own states, and needn't suit a method whose value is between others. DFT's are from central differences of 0.03 Å, which soften the turning of an X–H, so that a free H₂'s or HF's reads up to about 200i cm⁻¹. "}, "known_errors": ["This sort of step missed our check against measurements. Against 2 measured activation energies of water's and methanol's sticking on Si(001), with zero-point terms added, r²SCAN+rVV10 was off by 0.45 eV on average (123% of their mean size), and too low in each. On the same structures the error was 0.27 eV (74%) in HSE06-D3(BJ), 0.33 eV (92%) in rev-vdW-DF2, 0.15 eV (40%) in RPBE. An apparent activation energy of sticking is only a rough measure of the saddle's energy from the gas. No precursor was checked. These checks, and any counts of repeated searches, are from calculations in our DFT code, another code. On our DFT code's structures for 81 cases, VASP's barriers and energies differed from that code's by a mean 0.016 eV in r²SCAN+rVV10 (1.4% of their mean size), by 0.009 eV or less in HSE06-D3(BJ) and RPBE (under 1%), and by 0.031 eV in rev-vdW-DF2 (3%). In the 38 quickest of 64 cases that were repeated whole, r²SCAN+rVV10's values differed by a median 0.013 eV (1%). But three of those searches ended with another path or site, and had values up to fourfold, or 1.5 eV, apart.", "In 97 random steps of this kind, searched with one potential, a second search with twice the tries found a path more than 0.1 eV lower, or one with no barrier, in 16, where barriers averaged 0.9 eV. Three slower ones hadn't ended, and neither search can find a mechanism that wasn't among its routes.", "In our DFT code, a finer k-mesh moved barriers and reaction energies by under 0.01 eV on average (under 1%), and by 0.17 eV at most.", "Energies are electronic ones, extrapolated to no smearing, with no zero-point, thermal or entropy terms and no spin–orbit coupling. They hold for this slab and coverage, and the slab's size wasn't varied for this case."], "doubts": ["Some of these results are doubtful; see the notes after them."], "reacting_bonds": {"site_and_mechanism": "with the molecule's H brought to an O atom bonded to three Zn, and its O to a Zn atom bonded to three O, across the bond between those", "bonds_to_form": ["H130–O128", "O129–Zn120"], "bonds_to_break": ["H130–O129"], "bonds_free_to_break_or_stay": ["O128–Zn120"]}, "outcome": "One saddle was found on the path.", "values": [{"quantity": "barrier"}, {"quantity": "saddle's energy from the gas"}, {"quantity": "reverse barrier"}, {"quantity": "adsorption energy", "definition": "The energy of the adsorbed complex less that of the reactants apart. It's negative where the gas binds, before it reacts. Places near the reacting sites were searched, and DFT also began from the lowest pose of a separate search over the whole face.", "eV": {"r²SCAN+rVV10": -1.3, "HSE06-D3(BJ)": -1.21, "rev-vdW-DF2": -1.15, "RPBE": -0.73}, "agreement": "The slab's 3 methods with dispersion agree on the sign, and span 0.15 eV, or 12% of r²SCAN+rVV10's value. RPBE, without dispersion, has the same sign as r²SCAN+rVV10.", "zero_point_term_to_add_eV": {"r²SCAN+rVV10": 0.09}}, {"quantity": "reaction energy", "definition": "The energy of the path's end less that of the reactants apart. It's negative where the step releases energy. The product is the minimum in which this path ends, and may not be the lowest.", "eV": {"r²SCAN+rVV10": -1.32, "HSE06-D3(BJ)": -1.19, "rev-vdW-DF2": -1.15, "RPBE": -0.85}, "agreement": "The slab's 3 methods with dispersion agree on the sign, and span 0.17 eV, or 13% of r²SCAN+rVV10's value. RPBE, without dispersion, has the same sign as r²SCAN+rVV10.", "zero_point_term_to_add_eV": {"r²SCAN+rVV10": 0.1}}], "notes": ["A separate search over sites and conformers found no product of this equation alone that lies more than 0.05 eV below this path's.", "HSE06-D3(BJ)'s exact exchange is on VASP's coarser grid (PRECFOCK = Fast). "], "states": {"about": "All of these are r²SCAN+rVV10's, unless a key names another method. An atom's number is its place in the cell, and a bonded neighbour is any atom within about 1.3 times the sum of the covalent radii, which at a saddle can be a mere contact. Energies count from the surface before the step, with any arriving gas far away. An imaginary wavenumber is from DFT's curvature along a direction that the optimiser's model gave, so its size is roughly a lower limit. Stiff vibrations are the harmonic ones above 1300 cm⁻¹, of the atoms around the reacting bonds alone. A slab's gap and edges are those of the whole thin slab at its k-points, surface states and underside included, so they aren't the material's own. Where a molecule has no bound empty level, its LUMO is a state of its box. The dipole is the whole cell's, and is positive where its positive end is on top. Bader's charges are from VASP's smooth valence density, in basins that critic2 found, and in tests lay up to 0.23 e from those of our DFT code (about 6% of Si's, and 10% of H's). ", "in_order": [{"state": "the surface before the step", "is": "a minimum", "lengths_Å": {"O128–Zn120": 1.84}, "bonded_neighbours_Å": {"Zn120": "O128 1.84, O106 1.91, O112 1.91", "O128": "Zn120 1.84, Zn98 1.91, Zn104 1.91"}, "bader_charges_e": {"Zn120": 1.22, "O128": -1.22}, "gap_eV": {"r²SCAN+rVV10": 1.23, "HSE06-D3(BJ)": 2.51}, "band_edges_from_the_vacuum_eV": {"r²SCAN+rVV10": {"highest_filled": -5.91, "lowest_empty": -4.68}, "HSE06-D3(BJ)": {"highest_filled": -6.72, "lowest_empty": -4.21}}, "dipole_e_Å": -0.02}, {"state": "the arriving gas", "is": "a molecule of H₂O", "lengths_Å": {"H130–O129": 0.96}, "stiff_vibrations_per_cm": [1629, 3778, 3882], "bonded_neighbours_Å": {"O129": "H130 0.96, H131 0.96", "H130": "O129 0.96"}, "bader_charges_e": {"O129": -1.25, "H130": 0.62}, "homo_lumo_gap_eV": {"r²SCAN+rVV10": 7.19, "HSE06-D3(BJ)": 7.95}}, {"state": "the adsorbed complex", "is": "a minimum off the path, the lowest that was found with the gas whole, which may lie at another site", "energy_eV": -1.3, "lengths_Å": {"H130–O129": 0.96, "O129–Zn120": 2.04, "H131–O127": 1.52}, "stiff_vibrations_per_cm": [1622, 2522, 3813], "bonded_neighbours_Å": {"Zn120": "O128 1.87, O112 1.99, O106 2.00, O129 2.04", "O127": "Zn119 1.86, Zn97 1.96, Zn103 1.97", "O129": "H130 0.96, H131 1.03, Zn120 2.04", "H130": "O129 0.96", "H131": "O129 1.03"}, "bader_charges_e": {"Zn120": 1.28, "O127": -1.25, "O129": -1.3, "H130": 0.65, "H131": 0.68, "sum over the atoms from the gas": 0.03}, "gap_eV": {"r²SCAN+rVV10": 1.24, "HSE06-D3(BJ)": 2.53}, "dipole_e_Å": 0.22}, {"state": "the path's start", "is": "a minimum", "energy_eV": -0.86, "lengths_Å": {"H130–O128": 2.21, "O129–Zn120": 2.11, "H130–O129": 0.97, "O128–Zn120": 1.9}}, {"state": "the saddle", "is": "a saddle", "energy_eV": -0.71, "lengths_Å": {"H130–O128": 1.25, "O129–Zn120": 1.98, "H130–O129": 1.2, "O128–Zn120": 2.08}, "angles_deg": {"O129–H130–O128": 147, "Zn120–O128–H130": 68, "H130–O129–Zn120": 73, "O128–Zn120–O129": 71}, "imaginary_wavenumber_per_cm": 774, "stiff_vibrations_per_cm": [1395, 1709, 3815], "bonded_neighbours_Å": {"Zn120": "O106 1.93, O112 1.93, O129 1.98, O128 2.08", "O128": "H130 1.25, Zn98 1.92, Zn104 1.92, Zn120 2.08", "O129": "H131 0.96, H130 1.20, Zn120 1.98", "H130": "O129 1.20, O128 1.25"}, "bader_charges_e": {"Zn120": 1.29, "O128": -1.28, "O129": -1.26, "H130": 0.64, "sum over the atoms from the gas": 0.0}, "gap_eV": {"r²SCAN+rVV10": 1.25, "HSE06-D3(BJ)": 2.53}, "dipole_e_Å": 0.05}, {"state": "the path's end", "is": "a minimum", "energy_eV": -1.32, "lengths_Å": {"H130–O128": 0.97, "O129–Zn120": 1.96, "H130–O129": 2.82, "O128–Zn120": 2.09}, "stiff_vibrations_per_cm": [3752, 3794], "bonded_neighbours_Å": {"Zn120": "O106 1.95, O112 1.96, O129 1.96, O128 2.09", "O128": "H130 0.97, Zn98 2.01, Zn104 2.04, Zn120 2.09", "O129": "H131 0.96, Zn120 1.96, Zn118 2.06", "H130": "O128 0.97"}, "bader_charges_e": {"Zn120": 1.29, "O128": -1.3, "O129": -1.26, "H130": 0.65, "sum over the atoms from the gas": 0.02}, "gap_eV": {"r²SCAN+rVV10": 1.24, "HSE06-D3(BJ)": 2.52}, "dipole_e_Å": 0.15, "other_bonds_since_the_reactants": "Zn118–O129 formed"}]}, "structures": {"about": "Positions in Å of the reacting groups and the atoms that hold them, with the vacuum along +z. The slab is periodic in its plane, so two bonded atoms may be printed a cell apart. The minima and saddles are r²SCAN+rVV10's.", "the path's start": "Zn98 12.89 10.35 14.51; Zn104 9.71 10.35 14.52; O106 12.92 7.14 14.35; O112 9.68 7.14 14.35; Zn118 8.09 7.96 14.99; Zn120 11.30 7.85 15.14; O128 11.30 9.74 15.36; O129 11.20 7.74 17.24; H130 11.37 8.70 17.30; H131 11.88 7.28 17.75", "the saddle": "Zn98 12.92 10.36 14.49; Zn104 9.66 10.36 14.49; O106 12.91 7.14 14.37; O112 9.69 7.14 14.36; Zn118 8.09 7.96 15.02; Zn120 11.30 7.71 15.26; O128 11.29 9.79 15.32; O129 11.08 8.31 17.13; H130 11.22 9.29 16.47; H131 11.79 8.18 17.77", "the path's end": "Zn98 12.96 10.37 14.45; Zn104 9.59 10.32 14.37; O106 12.84 7.20 14.47; O112 9.66 7.13 14.14; Zn118 8.28 7.84 15.40; Zn120 11.14 7.58 15.35; O128 11.28 9.67 15.32; O129 9.79 7.52 16.77; H130 11.18 9.91 16.25; H131 9.76 6.67 17.23"}, "notes_on_the_results": {"doubts": ["The path's start lies 0.44 eV above the adsorbed complex. No path up to it was converged, so a higher saddle may lie there. Or a much easier way may start from that complex."]}, "run_times": ["search for the step's paths with the learned potential PET-MAD and D3(BJ) (131 atoms): 2,209 s on 16 vCPUs (AMD EPYC).", "first guesses at the step's saddles with the learned potential PET-MAD and D3(BJ) (131 atoms): 167 s on 16 vCPUs (Intel Xeon).", "searches for saddles and their ends with a learned potential, and not DFT, 3 runs (131 atoms): 3 to 132 s each on one shared H100.", "turning groups about their bonds, with no energies: 2 s on 4 vCPUs (AMD EPYC).", "relaxations with a learned potential, and not DFT, 2 runs (131 atoms): 34 to 40 s each on one shared H100.", "checks of the proposed structures with the learned potential PET-MAD and D3(BJ), 2 runs (131 atoms): 18 to 215 s each on 8 vCPUs (AMD EPYC, Intel Xeon).", "r²SCAN+rVV10 relaxation in VASP, with the learned potential PET-MAD choosing the steps, 6 runs (128 to 131 atoms): 783 to 1,451 s each on 32 vCPUs (AMD EPYC, Intel Xeon).", "r²SCAN+rVV10 single point in VASP, after a rough start in RPBE, 9 runs (128 to 131 atoms): 472 to 959 s each on 32 vCPUs (AMD EPYC, Intel Xeon).", "r²SCAN+rVV10 relaxation of a molecule in VASP, with the learned potential PET-MAD choosing the steps (3 atoms): 92 s on 8 vCPUs (Intel Xeon).", "r²SCAN+rVV10 single point of a molecule in VASP, after a rough start in RPBE (3 atoms): 86 s on 8 vCPUs (Intel Xeon).", "r²SCAN+rVV10 search for saddles and their ends in VASP, with the learned potential PET-MAD choosing the steps (131 atoms): 25,225 s on 32 vCPUs (Intel Xeon).", "search for the lowest product with the learned potential PET-MAD and D3(BJ) (131 atoms): 245 s on 16 vCPUs (Intel Xeon).", "rev-vdW-DF2 single point of a molecule in VASP, after a rough start in RPBE (3 atoms): 31 s on 8 vCPUs (AMD EPYC).", "RPBE single point of a molecule in VASP, after a rough start in RPBE (3 atoms): 17 s on 8 vCPUs (AMD EPYC).", "HSE06-D3(BJ) single point of a molecule in VASP, after a rough start in RPBE (3 atoms): 25 s on 8 vCPUs (AMD EPYC).", "rev-vdW-DF2 single point in VASP, after a rough start in RPBE, 4 runs (128 to 131 atoms): 579 to 1,482 s each on 16 vCPUs (AMD EPYC, Intel Xeon).", "RPBE single point in VASP, after a rough start in RPBE, 4 runs (128 to 131 atoms): 458 to 643 s each on 16 vCPUs (AMD EPYC, Intel Xeon).", "HSE06-D3(BJ) single point in VASP, after a rough start in RPBE, 4 runs (128 to 131 atoms): 1,293 to 1,933 s each on 32 vCPUs (AMD EPYC, Intel Xeon).", "r²SCAN+rVV10 force constants by finite differences in VASP, 4 runs (128 to 131 atoms): 6,703 to 26,265 s each on 32 vCPUs (AMD EPYC).", "r²SCAN+rVV10 force constants by finite differences in VASP (3 atoms): 363 s on 8 vCPUs (AMD EPYC)."]}